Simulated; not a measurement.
{"formula": "Hg2CdSeS2", "space_group": "Cmc2_1", "property": "infrared spectrum", "method": {"name": "r²SCAN+rVV10, from the harmonic vibrations at Γ and the Born charges, with the response to a field in r²SCAN", "program": "dft", "known_error": "In our tests of r²SCAN on 200 measured infrared and Raman lines of 41 crystals, half of the frequencies were within 1.6% and nine in ten within 7%, soft ones worst, but no intensity was compared with a measurement."}, "notes": ["By symmetry, the optical modes are 8A2, seen in Raman spectra alone; and 9A1 + 7B1 + 9B2, seen in both Raman and infrared spectra.", "Only a few kinds of bond are examined in naming a mode's motion, so it may also stretch others.", "The lines are at their harmonic, transverse frequencies. Stability away from Γ wasn't calculated. Intensities are areas, averaged over directions and for a mole of the formula as it's written. A relative one has the largest as 100, and is null where symmetry forbids the line. Brackets give the direction of the field that is absorbed. Only the main shares of the kinetic energy are given.", "The values leave out spin–orbit coupling."], "caution": "Some of these results are doubtful; see the notes after them.", "values": {"infrared_active_lines": 25, "strongest_line_cm-1": null}, "structure": {"cell": {"a": 12.642, "b": 7.3, "c": 6.891}, "sites": [["Hg", "8b", 0.1714, 0.1621, 0], ["Cd", "4a", 0, 0.3235, 0.4831], ["Se", "4a", 0, 0.3321, 0.8667], ["S", "8b", 0.1674, 0.1657, 0.371]], "relaxed_in": "r²SCAN+rVV10", "starting_structure": "a calculated one from the Alexandria database"}, "ground_state": {"method": "r²SCAN+rVV10", "program": "dft", "energy_above_hull_meV_per_atom": 43, "magnetic_order": "none"}, "notes_on_the_results": {"notes": ["In r²SCAN+rVV10 the least direct gap is only 0.25 eV, under our limit of 0.3 eV, below which the response to a field may not be converged. So the spectrum's numbers are only as calculated, and none but the number of lines counts as a value.", "The second strongest line, at 159 cm⁻¹, is 90% as strong as the strongest, so a small error could make them change places.", "The Born charges, as means over directions and each element's atoms, are 2.75 for Hg, 2.28 for Cd, −2.38 for Se and −2.71 for S.", "The highest longitudinal wave lies at 291 cm⁻¹.", "The remaining notes are on the crystal's structure and ground state.", "In r²SCAN+rVV10, a gap as narrow as this crystal's is often half the real one, or less."]}, "run_times": {"this_property": ["r²SCAN+rVV10 finite-difference Γ-point phonons with their ground state (12 atoms, 120 k-points): 4.2 min on 16 vCPUs (AMD EPYC).", "r²SCAN DFPT permittivity and Born charges with their ground state (12 atoms, 120 k-points, further k-points of its own for the field's response): 14 min on 4 vCPUs (Intel Xeon 6975P-C).", "Together these used 2.0 vCPU-hours."]}}